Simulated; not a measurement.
{"series": "XPS lines: H at one In vacancy (at In3, a vacancy of In) in a stack of amorphous Al₂O₃ on amorphous In₃GaZn₂O₈, by the number of passivating atoms", "what_changes": "the number of passivating atoms. The atom with the hole differs too, as each member says", "about": "These values are gathered from the members' own records, and the series may have further members that aren't given here. A pair of members is compared in the methods that have both. The methods disagree on it if two put it in opposite orders, each by more than any stated margin, and it's otherwise too close to tell if one is within that margin. Signs are counted likewise. A percentage is null where the mean size is within the margin. Agreement between methods doesn't show that they're right.", "quantities": [{"quantity": "the change that the defect makes in an atom's O 1s binding energy, in eV, with the defect in charge +1", "methods_and_checks": ["XPS binding energies by ΔSCF in VASP 6.6.1, with plane waves to 420 eV and PAW potentials, in the screened hybrid HSE06, the meta-GGA r²SCAN and the GGA PBEsol, each self-consistent. A binding energy is the total energy with one core electron taken from one atom, less the ground state's, with the atoms held. The valence electrons relax about the hole. The hole is spherical and has no spin, and the other core electrons are frozen, so there are no multiplets, spin–orbit splittings, satellites or widths. The structures were relaxed beforehand in our DFT code's HSE06. The runs have the one k-point (¼, ¼, ¼). The electron leaves the cell, and the hole's periodic images are removed by this study's own solution of Komsa and Pasquarello's model, with the layers' calculated optical permittivities. That leaves a lone hole at its nearest interface, with the thick layer on each side going on for ever, and with any layer of under 8.5 Å between them as it is. No layer has free carriers. The defect has the lowest form that a search found near its site, from starts that were built by rule or proposed by learned potentials. It's named as it was built, and its bonds show what it became. Only a few of the added and near atoms have a hole. Most near ones were picked for a bond to an added atom or for the largest change of their potential in our DFT code, so they aren't typical. Each charge has the spin that a search for lower electronic states found in our DFT code, and keeps it with the hole. Of the charges that stayed at the defect, those given are up to three that HSE06 has lowest as the Fermi level crosses the upper half of the gap of amorphous In₃GaZn₂O₈, with the one at its top, and the neutral one of a bare O vacancy. None under −4 was tried, and those over +4 only for some impurities and added protons. The defect's own images are removed by that model too, with static permittivities, and its cell is lined up with the clean stack at the far atoms. Each binding energy is calculated as a difference from the same line in a gas, and put on an absolute scale by the measured O 1s at 539.9 eV in H₂O (as given in Huang, J. Chem. Theory Comput., 20, 7990, 2024). A shift uses no measured value. The valence edge of amorphous In₃GaZn₂O₈ is its bulk's, at the layer's middle in the clean stack, in each functional's own bands, and a crystal's includes spin–orbit coupling. Its distance from this cell's last filled level is our DFT code's, with r²SCAN's for PBEsol. A measurement from the Fermi level is higher by that level's height over the edge. Against measurements, this study's HSE06 values (r²SCAN's at metals) were off on average by 0.32 eV (28.4%) in 55 shifts of atoms at interfaces or defects (with the right sign in 50 of the 51 of 0.3 eV or more), 0.33 eV (12.1%) in 16 shifts between layers (with the right sign in 16 of the 16 of 0.3 eV or more) and 0.42 eV (42% of a typical shift of 1 eV) in 38 lines counted from another element's or from a metal's Fermi level. Our marks are 25% with nine right signs in ten for each of the first two groups, and 0.5 eV for the third. By those, the first misses. Without GeO₂'s values, whose miss led us to change Ge's PAW file, the first group was 0.29 eV (26.6%) off, and the first misses. 49 more measured values have no calculated one. A measured peak's assignment to a bonding is itself often inferred, and some were measured on another shell, as Ga's and Ge's 3d. Of the shifts in the first two groups, O's 12 were 0.50 eV (32.1%) off. As a test of the frozen core, HSE06's shifts between gas molecules were set against all-electron ΔSCF in PySCF: O 1s was, on average over 15 shifts, 0.02 eV (1%) off. Each value is one atom's, in one small model, and atoms of one bonding differ by a few tenths of an eV in a glass. The core is frozen but for the hole."], "members": [{"member": "a vacancy of In, with H (built at In3), 1.6 Å into the amorphous In₃GaZn₂O₈ from interface 1: O246, bonded to the added H, with bonds to one Ga, one H, one In and one Zn", "note": "With the defect in charge +1, the passivant has left the defect's own atoms, and bonds to O246.", "HSE06": 2.36, "r²SCAN": 2.32, "PBEsol": 2.08}, {"member": "a vacancy of In, with H (built at In3), 1.6 Å into the amorphous In₃GaZn₂O₈ from interface 1: O268, 2.1 Å from the defect's centre, with bonds to one Al, one In and one Zn", "note": "With the defect in charge +1, the passivant has left the defect's own atoms, and bonds to O246.", "HSE06": -0.29, "r²SCAN": -0.24}, {"member": "a vacancy of In, with 2 H (built at In3), 1.5 Å into the amorphous In₃GaZn₂O₈ from interface 1: O246, bonded to the added H, with bonds to one Ga, one H, one In and one Zn", "note": "With the defect in charge +1, 4 bonds beyond the defect's own atoms have formed or broken, so the changes include a rearrangement of the stack.", "HSE06": 2.38, "r²SCAN": 2.33, "PBEsol": 2.1}, {"member": "a vacancy of In, with 2 H (built at In3), 1.5 Å into the amorphous In₃GaZn₂O₈ from interface 1: O268, bonded to the added H, with bonds to one Al, one H, one In and one Zn", "note": "With the defect in charge +1, 4 bonds beyond the defect's own atoms have formed or broken, so the changes include a rearrangement of the stack.", "HSE06": 1.8, "r²SCAN": 1.81, "PBEsol": 1.67}], "agreement": {"margin": 0.1, "all methods": {"on_each_member's_sign": {"agree": 4, "disagree": 0}, "on_each_pair's_order": {"agree": 5, "disagree": 0, "too_close_to_tell": 1}}, "r²SCAN against HSE06": {"on_each_member's_sign": {"agree": 4, "disagree": 0}, "on_each_pair's_order": {"agree": 5, "disagree": 0, "too_close_to_tell": 1}, "mean_difference": -0.0075, "mean_absolute_difference_as_percent_of_the_mean_size": 2.2, "mean_absolute_difference_in_changes_between_members_as_percent_of_their_mean_size": 4.1}, "PBEsol against HSE06": {"on_each_member's_sign": {"agree": 3, "disagree": 0}, "on_each_pair's_order": {"agree": 2, "disagree": 0, "too_close_to_tell": 1}, "mean_difference": -0.23, "mean_absolute_difference_as_percent_of_the_mean_size": 10.6, "mean_absolute_difference_in_changes_between_members_as_percent_of_their_mean_size": 25.9}}}, {"quantity": "the change that the defect makes in an atom's Zn 2p binding energy, in eV, with the defect in charge +1", "methods_and_checks": ["XPS binding energies by ΔSCF in VASP 6.6.1, with plane waves to 420 eV and PAW potentials, in the screened hybrid HSE06, the meta-GGA r²SCAN and the GGA PBEsol, each self-consistent. A binding energy is the total energy with one core electron taken from one atom, less the ground state's, with the atoms held. The valence electrons relax about the hole. The hole is spherical and has no spin, and the other core electrons are frozen, so there are no multiplets, spin–orbit splittings, satellites or widths. The structures were relaxed beforehand in our DFT code's HSE06. The runs have the one k-point (¼, ¼, ¼). The electron leaves the cell, and the hole's periodic images are removed by this study's own solution of Komsa and Pasquarello's model, with the layers' calculated optical permittivities. That leaves a lone hole at its nearest interface, with the thick layer on each side going on for ever, and with any layer of under 8.5 Å between them as it is. No layer has free carriers. The defect has the lowest form that a search found near its site, from starts that were built by rule or proposed by learned potentials. It's named as it was built, and its bonds show what it became. Only a few of the added and near atoms have a hole. Most near ones were picked for a bond to an added atom or for the largest change of their potential in our DFT code, so they aren't typical. Each charge has the spin that a search for lower electronic states found in our DFT code, and keeps it with the hole. Of the charges that stayed at the defect, those given are up to three that HSE06 has lowest as the Fermi level crosses the upper half of the gap of amorphous In₃GaZn₂O₈, with the one at its top, and the neutral one of a bare O vacancy. None under −4 was tried, and those over +4 only for some impurities and added protons. The defect's own images are removed by that model too, with static permittivities, and its cell is lined up with the clean stack at the far atoms. Each binding energy is calculated as a difference from the same line in a gas, and put on an absolute scale by the measured Zn 2p₃/₂ at 1029.1 eV in Zn (as given in J. Chem. Phys., 68, 696, 1978). A shift uses no measured value. The valence edge of amorphous In₃GaZn₂O₈ is its bulk's, at the layer's middle in the clean stack, in each functional's own bands, and a crystal's includes spin–orbit coupling. Its distance from this cell's last filled level is our DFT code's, with r²SCAN's for PBEsol. A measurement from the Fermi level is higher by that level's height over the edge. Against measurements, this study's HSE06 values (r²SCAN's at metals) were off on average by 0.32 eV (28.4%) in 55 shifts of atoms at interfaces or defects (with the right sign in 50 of the 51 of 0.3 eV or more), 0.33 eV (12.1%) in 16 shifts between layers (with the right sign in 16 of the 16 of 0.3 eV or more) and 0.42 eV (42% of a typical shift of 1 eV) in 38 lines counted from another element's or from a metal's Fermi level. Our marks are 25% with nine right signs in ten for each of the first two groups, and 0.5 eV for the third. By those, the first misses. Without GeO₂'s values, whose miss led us to change Ge's PAW file, the first group was 0.29 eV (26.6%) off, and the first misses. 49 more measured values have no calculated one. A measured peak's assignment to a bonding is itself often inferred, and some were measured on another shell, as Ga's and Ge's 3d. As a test of the frozen core, HSE06's shifts between gas molecules were set against all-electron ΔSCF in PySCF: Zn 2p was, on average over 2 shifts, 0.07 eV (5%) too small. Each value is one atom's, in one small model, and atoms of one bonding differ by a few tenths of an eV in a glass. The core is frozen but for the hole."], "members": [{"member": "a vacancy of In, with H (built at In3), 1.6 Å into the amorphous In₃GaZn₂O₈ from interface 1: Zn44, 5.3 Å from the defect's centre, with bonds to three O", "note": "With the defect in charge +1, the passivant has left the defect's own atoms, and bonds to O246.", "HSE06": 0.71, "r²SCAN": 0.64}, {"member": "a vacancy of In, with 2 H (built at In3), 1.5 Å into the amorphous In₃GaZn₂O₈ from interface 1: Zn47, 1.3 Å from the defect's centre, with bonds to four O", "note": "With the defect in charge +1, 4 bonds beyond the defect's own atoms have formed or broken, so the changes include a rearrangement of the stack.", "HSE06": 0.69, "r²SCAN": 0.65, "PBEsol": 0.56}], "agreement": {"margin": 0.1, "all methods": {"on_each_member's_sign": {"agree": 2, "disagree": 0}, "on_each_pair's_order": {"agree": 0, "disagree": 0, "too_close_to_tell": 1}}, "r²SCAN against HSE06": {"on_each_member's_sign": {"agree": 2, "disagree": 0}, "on_each_pair's_order": {"agree": 0, "disagree": 0, "too_close_to_tell": 1}, "mean_difference": -0.055, "mean_absolute_difference_as_percent_of_the_mean_size": 7.9, "mean_absolute_difference_in_changes_between_members_as_percent_of_their_mean_size": null}}}]}